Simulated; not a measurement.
{"formula": "InN", "crystal": "InN", "space_group": "P6_3mc", "property": "how much a point defect lowers the lattice thermal conductivity", "of": {"defect": "B on In's site", "site": "2b (0.3333, 0.6667, -0.0022)", "charge": 1, "unpaired_electrons": 1, "guest's_distance_from_that_site_in_r²SCAN_Å": 0.62, "masses_amu": {"B": 10.8, "In": 114.8}, "1e20_per_cm3_as_percent_of_the_atoms": 0.16}, "series": ["Defects on In's site in InN, at a charge of +1, as scatterers of heat", "B on In's site in InN, at each charge, as a scatterer of heat", "B on In's site in different crystals, at a charge of +1, as a scatterer of heat"], "method": {"programs": "VASP 6.6.1 for the forces, phono3py 4.13 for three-phonon scattering and the Boltzmann equation, FourPhonon 1.3 for four-phonon scattering, and our own scripts for the sum over the three lowest branches, isotope scattering (by Tamura's formula), relaxations, force constants and T-matrix", "steps": ["The defect's spin and starting structure were taken from a separate search of ours in VASP, among several structures.", "It was relaxed in r²SCAN in supercells of 72 and 192 sites, and from r²SCAN's structure in HSE06 and in PBEsol in 72, each at that method's own lattice constants, in a uniform background charge, with its spin held. Since one k-point can distort a defect in the small supercell, r²SCAN relaxed it there with 3 symmetric ones, and the force that one alone then leaves was taken out of the other two methods' relaxations. Its distances and stretching constants are given for the large supercell in r²SCAN, and for the small one in the other two. ", "In each of those, force constants were calculated for the guest and its first neighbours, and for any far-moved or spin-bearing atoms and their neighbours, by moves of ±0.02 Å, with symmetry used for equivalent atoms. In r²SCAN's small supercell that was done for the nearest 18 atoms, out to about the second neighbours, and every method takes the outer ones' part from there. HSE06 and PBEsol take the change from the small supercell to the large one from r²SCAN. Further out, to about 10 Å, the change in the force constants comes from the defect's strain and the pure crystal's third-order constants.", "Each phonon's rate of scattering is the T-matrix's, which holds to all orders for one defect in an endless crystal (after Mingo and others, 2010). It's averaged over the defect's orientations, multiplied by the concentration, and added to the phonon's other rates. A rate that is given for a frequency is a weighted mean over the phonons within about 12% of it, each scaled to it as the fourth power (or within about 20% and as the square, for the pure crystal's). So near a sharp resonance it can be far from the rate at that very frequency. Mass and bonds interfere, so their separate parts don't add up to the whole. A resonance here is a frequency at which one scattering channel's phase shift rises through an odd multiple of π/2, where that channel scatters as strongly as it can. It may be sharp or very broad, and is counted only if the shift goes on by at least 0.1π before it falls back. The shifts are found with the crystal's spectrum smoothed over about 0.2% of its highest frequency, so a resonance that needs a sharper feature of that spectrum, such as a flat band's edge, isn't counted. In 200 tests on coarser grids of frequencies and wavevectors, 96% gave the same result within 3%. In the others the lowest resonance moved by up to 60%, or was found on only one grid.", "The pure crystal was relaxed in each method, at 0 K and with no thermal expansion. HSE06's was relaxed in r²SCAN with the hybrid's change in the forces and stress added, as found in a supercell of 72 atoms.", "Its harmonic force constants come from moving each atom by ±0.02 Å, in r²SCAN in a supercell of 192 atoms. HSE06's and PBEsol's are those, plus the method's own difference from r²SCAN in 72 atoms. Each supercell has one k-point, away from Γ, and a cutoff of 420 eV. The dipoles' long-range part has VASP's Born charges in PBEsol, and the electronic permittivity in HSE06 from our DFT code. It's multiplied by 1.08 in HSE06 and 0.89 in PBEsol, as fitted to their distant force constants.", "Its third- and fourth-order constants were fitted to the forces in small, randomly shaken supercells, in r²SCAN and in PBEsol. HSE06 has no fit of its own. It takes r²SCAN's, with the third order multiplied by 1.02, the ratio of the two methods' cubic forces in one shaken supercell.", "The conductivity is the lattice's alone, with three-phonon, four-phonon and natural isotope scattering, and is a mean over directions unless one is named. Relaxation times were summed over a mesh of 10,625 wavevectors, except in the three lowest branches, which our own script summed over 6,000 distinct ones that crowd towards Γ. There the three- and four-phonon rates are interpolated, with the three-phonon ones near Γ calculated on meshes two and four times as fine. For longer waves than were calculated, both are taken to fall as the square of the frequency. What the full solution of the Boltzmann equation adds to the relaxation times' result was taken from a mesh of 2,025 wavevectors, and the tunnelling between branches was added."], "known_error": "This method missed our pass mark against measurements at 300 K. For 11 impurities that give few free carriers, r²SCAN's added thermal resistivity is typically off by a factor of 1.6, either way, where the mark was 1.5. The worst three are off by 2.5 to 3, and the conductivity itself typically by 22%. Of 21 pairs of their samples that differ clearly, 15 are in the right order. A twelfth impurity gave no result. It's much worse for dopants that give free carriers. For five in Si, 3C-SiC and GaN, the measured added resistivity is typically four times r²SCAN's, and can be far more, probably because the carriers' own scattering is left out. So these values aren't those of a crystal with that many free carriers. The change in the force constants is cut off beyond the nearest atoms, in every method alike. Against r²SCAN's own forces for a frozen sound wave, on ten dopants, that put the bonds' part of the scattering off by about 10% in the middle of the acoustic band, and by a typical factor of 1.5 (2.7 at worst) at the lowest frequencies tested, either way. Against published calculations of 12 defects, r²SCAN's added resistivity is within 40% for nine. For three shallow dopants it's about two to four times smaller than theirs, which we haven't explained."}, "results": {"r²SCAN": {"mean_conductivity_at_300_K_without_free_carriers_W_per_m_K": {"pure": 114, "1e17 per cm³": 113, "1e18 per cm³": 110, "1e19 per cm³": 88.4, "1e20 per cm³": 42.0, "1e21 per cm³": 13.0}, "defects_per_cm3_that_lower_it_by": {"a tenth": 3.4e+18, "half": 4.8e+19}, "with_1e20_defects_per_cm3": {"fall_at_300_K_percent": 63, "added_thermal_resistivity_at_300_K_m_K_per_kW": 15, "conductivity_at_300_K_with_part_of_the_scattering_W_per_m_K": {"the change of mass alone": 64.8, "the change of the bonds alone": 44.1}, "other_conductivities_W_per_m_K": {"across c, at 300 K": {"pure": 111, "with_defects": 40.1}, "along c, at 300 K": {"pure": 120, "with_defects": 46.0}, "at 200 K": {"pure": 196, "with_defects": 55.7}, "at 400 K": {"pure": 78.2, "with_defects": 34.3}, "at 600 K": {"pure": 46.4, "with_defects": 25.3}, "with boundaries that limit free paths to 20 nm, at 300 K": {"pure": 12.7, "with_defects": 8.53}, "with boundaries that limit free paths to 100 nm, at 300 K": {"pure": 35.3, "with_defects": 16.3}, "with boundaries that limit free paths to 1000 nm, at 300 K": {"pure": 80.0, "with_defects": 28.1}}, "below_which_half_of_the_heat_is_carried_by_relaxation_times_at_300_K": {"frequency_THz": {"pure": 2.7}, "free_path_nm": {"pure": 260}}, "mean_scattering_rates_of_phonons_at_300_K_per_ns": {"0.5 THz": {"by_the_defects": 0.052, "by_their_mass_alone": 0.016, "by_their_bonds_alone": 0.036, "in_the_pure_crystal": 1.4}, "1 THz": {"by_the_defects": 0.81, "by_their_mass_alone": 0.24, "by_their_bonds_alone": 0.6, "in_the_pure_crystal": 3.0}, "1.5 THz": {"by_the_defects": 4.4, "by_their_mass_alone": 1.1, "by_their_bonds_alone": 3.7, "in_the_pure_crystal": 5.3}, "2 THz": {"by_the_defects": 18, "by_their_mass_alone": 3.0, "by_their_bonds_alone": 18, "in_the_pure_crystal": 11}, "3 THz": {"by_the_defects": 67, "by_their_mass_alone": 22, "by_their_bonds_alone": 66, "in_the_pure_crystal": 38}, "4 THz": {"by_the_defects": 77, "by_their_mass_alone": 52, "by_their_bonds_alone": 72, "in_the_pure_crystal": 25}}}, "lowest_resonance": {"frequency_THz": 4.5}, "the_guest's_neighbours": [{"to": "3 N", "distance_Å": 1.54, "stretching_constant_eV_per_Å2": 8.8}, {"to": "1 N", "distance_Å": 3.15, "stretching_constant_eV_per_Å2": -0.4}], "In's_neighbours_in_the_pure_crystal": [{"to": "3 N", "distance_Å": 2.16, "stretching_constant_eV_per_Å2": 7.0}, {"to": "1 N", "distance_Å": 2.17, "stretching_constant_eV_per_Å2": 6.5}], "principal_stiffnesses_against_moving_that_atom_alone_eV_per_Å2": {"B": [15.6, 22.0, 22.3], "In in the pure crystal": [13.9, 14.7, 14.7]}}, "HSE06": {"mean_conductivity_at_300_K_without_free_carriers_W_per_m_K": {"pure": 128, "1e17 per cm³": 127, "1e18 per cm³": 123, "1e19 per cm³": 98.3, "1e20 per cm³": 46.9, "1e21 per cm³": 14.9}, "defects_per_cm3_that_lower_it_by": {"a tenth": 3.2e+18, "half": 4.7e+19}, "with_1e20_defects_per_cm3": {"fall_at_300_K_percent": 63, "added_thermal_resistivity_at_300_K_m_K_per_kW": 13, "conductivity_at_300_K_with_part_of_the_scattering_W_per_m_K": {"the change of mass alone": 71.4, "the change of the bonds alone": 49.4}, "other_conductivities_W_per_m_K": {"across c, at 300 K": {"pure": 126, "with_defects": 45.0}, "along c, at 300 K": {"pure": 132, "with_defects": 50.7}, "at 200 K": {"pure": 221, "with_defects": 62.8}, "at 400 K": {"pure": 87.6, "with_defects": 38.1}, "at 600 K": {"pure": 52.0, "with_defects": 28.1}, "with boundaries that limit free paths to 20 nm, at 300 K": {"pure": 13.3, "with_defects": 8.86}, "with boundaries that limit free paths to 100 nm, at 300 K": {"pure": 37.6, "with_defects": 17.1}, "with boundaries that limit free paths to 1000 nm, at 300 K": {"pure": 87.7, "with_defects": 30.0}}, "below_which_half_of_the_heat_is_carried_by_relaxation_times_at_300_K": {"frequency_THz": {"pure": 2.8}, "free_path_nm": {"pure": 280}}, "mean_scattering_rates_of_phonons_at_300_K_per_ns": {"0.5 THz": {"by_the_defects": 0.044, "by_their_mass_alone": 0.014, "by_their_bonds_alone": 0.03, "in_the_pure_crystal": 1.1}, "1 THz": {"by_the_defects": 0.69, "by_their_mass_alone": 0.21, "by_their_bonds_alone": 0.49, "in_the_pure_crystal": 2.6}, "1.5 THz": {"by_the_defects": 3.6, "by_their_mass_alone": 0.96, "by_their_bonds_alone": 3.0, "in_the_pure_crystal": 4.8}, "2 THz": {"by_the_defects": 14, "by_their_mass_alone": 2.7, "by_their_bonds_alone": 14, "in_the_pure_crystal": 9.6}, "3 THz": {"by_the_defects": 67, "by_their_mass_alone": 18, "by_their_bonds_alone": 67, "in_the_pure_crystal": 38}, "4 THz": {"by_the_defects": 76, "by_their_mass_alone": 47, "by_their_bonds_alone": 72, "in_the_pure_crystal": 25}}}, "lowest_resonance": {"frequency_THz": 4.5}, "the_guest's_neighbours": [{"to": "3 N", "distance_Å": 1.54, "stretching_constant_eV_per_Å2": 8.7}, {"to": "1 N", "distance_Å": 3.22, "stretching_constant_eV_per_Å2": -0.3}], "In's_neighbours_in_the_pure_crystal": [{"to": "4 N", "distance_Å": 2.16, "stretching_constant_eV_per_Å2": 6.9}], "principal_stiffnesses_against_moving_that_atom_alone_eV_per_Å2": {"B": [16.5, 23.1, 23.4], "In in the pure crystal": [14.2, 15.1, 15.1]}}, "PBEsol": {"mean_conductivity_at_300_K_without_free_carriers_W_per_m_K": {"pure": 109, "1e17 per cm³": 108, "1e18 per cm³": 104, "1e19 per cm³": 82.5, "1e20 per cm³": 38.4, "1e21 per cm³": 11.6}, "defects_per_cm3_that_lower_it_by": {"a tenth": 3e+18, "half": 4.4e+19}, "with_1e20_defects_per_cm3": {"fall_at_300_K_percent": 65, "added_thermal_resistivity_at_300_K_m_K_per_kW": 17, "conductivity_at_300_K_with_part_of_the_scattering_W_per_m_K": {"the change of mass alone": 62.8, "the change of the bonds alone": 39.7}, "other_conductivities_W_per_m_K": {"across c, at 300 K": {"pure": 106, "with_defects": 36.5}, "along c, at 300 K": {"pure": 115, "with_defects": 42.2}, "at 200 K": {"pure": 188, "with_defects": 50.5}, "at 400 K": {"pure": 74.4, "with_defects": 31.4}, "at 600 K": {"pure": 43.9, "with_defects": 23.2}, "with boundaries that limit free paths to 20 nm, at 300 K": {"pure": 12.3, "with_defects": 8.24}, "with boundaries that limit free paths to 100 nm, at 300 K": {"pure": 33.9, "with_defects": 15.5}, "with boundaries that limit free paths to 1000 nm, at 300 K": {"pure": 76.4, "with_defects": 26.1}}, "below_which_half_of_the_heat_is_carried_by_relaxation_times_at_300_K": {"frequency_THz": {"pure": 2.6}, "free_path_nm": {"pure": 280}}, "mean_scattering_rates_of_phonons_at_300_K_per_ns": {"0.5 THz": {"by_the_defects": 0.066, "by_their_mass_alone": 0.017, "by_their_bonds_alone": 0.049, "in_the_pure_crystal": 1.4}, "1 THz": {"by_the_defects": 1.0, "by_their_mass_alone": 0.25, "by_their_bonds_alone": 0.82, "in_the_pure_crystal": 3.1}, "1.5 THz": {"by_the_defects": 5.7, "by_their_mass_alone": 1.1, "by_their_bonds_alone": 5.1, "in_the_pure_crystal": 5.5}, "2 THz": {"by_the_defects": 21, "by_their_mass_alone": 3.2, "by_their_bonds_alone": 23, "in_the_pure_crystal": 11}, "3 THz": {"by_the_defects": 66, "by_their_mass_alone": 23, "by_their_bonds_alone": 66, "in_the_pure_crystal": 37}, "4 THz": {"by_the_defects": 79, "by_their_mass_alone": 54, "by_their_bonds_alone": 75, "in_the_pure_crystal": 23}}}, "lowest_resonance": {"frequency_THz": 4.5}, "the_guest's_neighbours": [{"to": "3 N", "distance_Å": 1.54, "stretching_constant_eV_per_Å2": 9.0}, {"to": "1 N", "distance_Å": 3.12, "stretching_constant_eV_per_Å2": -0.7}], "In's_neighbours_in_the_pure_crystal": [{"to": "4 N", "distance_Å": 2.16, "stretching_constant_eV_per_Å2": 6.8}], "principal_stiffnesses_against_moving_that_atom_alone_eV_per_Å2": {"B": [13.6, 22.5, 22.7], "In in the pure crystal": [13.5, 14.2, 14.2]}}}, "agreement": "At 300 K, 1e20 of these defects per cm³ lower the mean conductivity by 63% in r²SCAN, 63% in HSE06 and 65% in PBEsol. So the methods roughly agree on the added resistivity, whose largest value is 1.25 times the smallest. Beside that of the In that it replaces, the guest's mean stiffness is 38% higher in r²SCAN, 42% higher in HSE06 and 40% higher in PBEsol. In every method the change of the bonds alone scatters more than that of mass. The lowest resonance is at 4.5 THz in r²SCAN, 4.5 THz in HSE06 and 4.5 THz in PBEsol.", "structure": {"host": {"cell_in_Å": {"r²SCAN": {"a": 3.552, "c": 5.729}, "HSE06": {"a": 3.541, "c": 5.712}, "PBEsol": {"a": 3.538, "c": 5.716}}, "sites_in_r²SCAN": [["In", "2b", 0.3333, 0.6667, -0.0022], ["N", "2b", 0.3333, 0.6667, 0.3772]], "starting_structure": "a measured one from the Crystallography Open Database"}, "the_guest's_place_in_r²SCAN_as_fractions_of_the_cell": [0.522, 0.762, 0.036], "nearby_atoms_in_r²SCAN_in_Å_from_the_guest_with_x_along_a_and_y_in_the_plane_of_a_and_b": [["B", 0.0, 0.0, 0.0], ["N", -0.36, -0.21, 1.48], ["N", 0.95, -0.99, -0.69], ["N", -0.38, 1.32, -0.69], ["In", 3.03, -0.24, -0.19], ["In", 1.31, 2.74, -0.19], ["In", 1.28, -1.28, 2.57], ["In", -0.47, 1.75, 2.58], ["N", -2.58, -1.49, -1.02], ["In", 1.18, -1.25, -2.96], ["In", -0.49, 1.64, -2.96], ["In", -2.22, 2.65, -0.19], ["In", 1.19, -3.25, -0.19], ["In", -2.19, -1.27, 2.46], ["N", 3.08, -0.27, 1.96], ["N", 1.31, 2.8, 1.96], ["N", 3.09, 1.78, -0.91], ["N", -0.56, -0.33, -3.79]]}, "notes": {"on all the methods": ["These values are for this defect alone, spread at random, with no clusters or precipitates. The higher concentrations may be far more than the crystal can dissolve.", "A charged defect comes with free carriers or with other defects that balance its charge, and their own scattering is left out, as is any heat that carriers conduct. For a shallow dopant, the free carriers can scatter more than the dopant does.", "The charge's pull on the ions is included only within the supercell. In 16 tests in r²SCAN, carrying it on to 11 Å by Coulomb's law typically raised the added resistivity by about 10% (from −4 to +21%), so it's probably a little low here, unless other charges screen that pull. The rates at the lowest frequencies typically rose by half, and at most nearly threefold, while some others fell. In 56 more tests it moved the lowest resonance by over 10% in about a tenth, and at most by a factor of two.", "Scattering by the defect's spin, or by its hopping between equivalent distortions, is left out.", "In r²SCAN the guest has moved 0.6 Å off the site of the In that it replaces, so it isn't a plain substitution.", "Spin–orbit coupling is left out.", "In r²SCAN, the added resistivity at 1e20 per cm³ changes by 2.1% without the finest mesh of wavevectors, by relaxation times, and by under 0.1% if the second neighbours' own force constants come from the strain alone.", "In the small supercell, one k-point leaves a force of up to 0.12 eV/Å in r²SCAN on the structure that was relaxed with several. So the defect feels its periodic images strongly there, and the other methods' differences from r²SCAN are less sure.", "The pure crystal's band gap closes, or nearly so, at Γ in PBEsol. The supercells' k-points avoid Γ, and have a gap.", "The pure crystal's own force constants and scattering rates were calculated once beforehand, in 780 core-hours, which the runs below leave out.", "VASP prints its BRMIX warning once in a charged cell's first, rough run, since that starts from neutral atoms' density. That one is harmless."], "on PBEsol": ["Its highest filled level lies only 0.31 eV below the lowest empty one of that spin. The force constants are sensitive to that gap, and phonons may also scatter by exciting the electrons, which is left out."]}, "run_times": ["r²SCAN relaxation in VASP, 6 runs (72 to 192 atoms): 203 to 6,650 s each on 32 vCPUs (AMD EPYC, Intel Xeon).", "r²SCAN force constants in VASP, 17 runs (72 to 192 atoms): 1,207 to 11,859 s each on 32 vCPUs (AMD EPYC, Intel Xeon).", "the change in the force constants, and the supercell's stability, 4 runs: 1 to 3 s each on 4 vCPUs (AMD EPYC).", "the T-matrix, and the Boltzmann equation in phono3py, 3 runs: 206 to 266 s each on 16 vCPUs (AMD EPYC, Intel Xeon).", "the scattering's phase shifts, for any resonances, 3 runs: 58 to 87 s each on 16 vCPUs (AMD EPYC, Intel Xeon).", "HSE06 relaxation in VASP (72 atoms): 2,488 s on 32 vCPUs (AMD EPYC).", "HSE06 single point, with the orbitals' phases, in VASP (72 atoms): 983 s on 32 vCPUs (AMD EPYC).", "HSE06 force constants in VASP, 11 runs (72 atoms): 3,517 to 5,600 s each on 32 vCPUs (AMD EPYC, Intel Xeon).", "PBEsol relaxation in VASP (72 atoms): 667 s on 16 vCPUs (AMD EPYC).", "PBEsol force constants in VASP, 4 runs (72 atoms): 1,566 to 2,183 s each on 16 vCPUs (AMD EPYC, Intel Xeon)."]}